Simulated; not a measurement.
{"formula": "KAgO", "space_group": "I4/mmm", "property": "lattice thermal conductivity", "of": {"temperature_K": 600}, "method": {"name": "the phonons' Boltzmann equation with three-phonon, four-phonon and isotope scattering, and wave-like tunnelling between branches, on forces from r²SCAN", "program": "The DFT code, phono3py 4.13 and FourPhonon 1.3, with our own scripts for the force constants", "known_error": "In our tests near 300 K, some in PBEsol, crystals that were too anharmonic for this method or had imaginary modes came out at 0.3 to 4 times the measured value."}, "notes": ["Wavevectors q are in the reciprocal axes of the conventional cell.", "The remaining notes are on the crystal's structure and ground state.", "r²SCAN puts Cu's and Ag's filled d levels too high, so such a compound's gap is typically 0.8 to 1.5 eV too narrow, and can close."], "caution": "Some of these results are doubtful; see the notes after them.", "structure": {"cell": {"a": 9.837, "c": 5.447}, "sites": [["K", "8i", 0.3213, 0, 0], ["Ag", "8h", 0.3513, 0.3513, 0], ["O", "8j", 0.2049, 0.5, 0]], "relaxed_in": "r²SCAN", "starting_structure": "a measured one from the Crystallography Open Database"}, "values": {"conductivity_W_per_m_K": null}, "ground_state": {"method": "r²SCAN", "program": "dft", "energy_above_hull_meV_per_atom": 0, "magnetic_order": "none"}, "notes_on_the_results": {"notes": ["The conductivity isn't settled, since in displacements as large as thermal motion's at 600 K the cubic forces are 34.6% of the harmonic ones, and we trust force constants of the lattice at rest only up to 30%. Its phonons' widths are on average 6.3% of their frequencies. The fitted force constants give no imaginary phonon.", "The solution itself came to 1.29 W/(m K), as a mean over directions. That and the figures below may be far off, and count as no values. In our tests, crystals that were too anharmonic mostly came out at 0.4 to 0.9 times their measured conductivities, but CuI at 4 times. The force constants were fitted to the forces in 76 randomly displaced supercells, with Born charges found by perturbation theory with r²SCAN.", "By direction, the solution came to 1.31 W/(m K) in the plane of a and b, and 1.24 along c.", "The heat capacity is 1.83 MJ/(m³ K). In displacements as large as classical thermal motion's, the cubic forces are 35% of the harmonic ones. The strongest bonds set that figure, which says little of a loosely held atom. Over all the modes, most of which carry little heat, the phonons' widths are on average 6.3% of their frequencies, and would be 3.4% without four-phonon scattering. Four-phonon collisions make 18% of the scattering of those that carry the heat.", "Half of the heat is carried by phonons below 36 cm⁻¹, and nine tenths below 94, in a spectrum that reaches 546 and whose widest gap runs from 305 to 438. Half is carried by free paths of over 11 nm, in modes that hold 1.2% of the heat capacity. Half is carried by phonons that are faster than 1.6 km/s, and half by those that live longer than 6.4 ps. These medians follow whichever modes still carry the heat, so more scattering can raise them.", "By frequency, in steps of 20 cm⁻¹ from zero, the shares of the heat are 20, 37, 23, 7, 5, 2 and 2%, with 4% above 140. By branch, counted from the lowest at each wavevector, the first 6 carry 30, 23, 21, 5, 2 and 2%, and the other 30 together 16%.", "These are the 8 modes with the largest shares of the heat on this mesh of 550 wavevectors, each with its number of equivalent wavevectors, its frequency, speed and lifetime, and their joint share: branch 1 at q = (1/5, 0, 0), ×4, 10 cm⁻¹, 1.5 km/s, 100 ps, 4.8%; branch 3 at q = (1/5, 0, 1/11), ×8, 29 cm⁻¹, 3.2 km/s, 12 ps, 3.9%; branch 3 at q = (1/5, 0, 0), ×4, 25 cm⁻¹, 3.6 km/s, 15 ps, 3.9%; branch 2 at q = (0, 0, 1/11), ×2, 8 cm⁻¹, 1.4 km/s, 180 ps, 3.0%; branch 1 at q = (0, 0, 1/11), ×2, 8 cm⁻¹, 1.4 km/s, 180 ps, 3.0%; branch 2 at q = (1/5, 0, 1/11), ×8, 20 cm⁻¹, 2.3 km/s, 17 ps, 2.9%; branch 3 at q = (0, 0, 1/11), ×2, 21 cm⁻¹, 3.6 km/s, 23 ps, 2.4%; branch 2 at q = (1/5, 1/5, 1/11), ×8, 23 cm⁻¹, 2.6 km/s, 12 ps, 2.2%. The modes nearest Γ also stand for the longer waves that the mesh misses, so their shares, and those of the lowest frequencies, depend on the mesh. The four-phonon rates are sampled at random, so the lifetime and share of a mode that is scattered mostly that way can be far off.", "It would be 21% higher without four-phonon scattering, the same with one isotope of each element, and the same by relaxation times. Tunnelling between modes gives 15% of it, or 0.19 W/(m K), which is left out of the shares of the heat above. Our own correction for the longest sound waves, which phono3py's mesh samples poorly, gives 11% of the conductivity. In grains of 100 nm, whose walls scatter every phonon, it is 1.05 W/(m K), or 81% as much. That includes 0.19 W/(m K) of tunnelling, which was calculated again with the walls' scattering added to the modes' widths. Of the heat in those grains, tunnelling aside, half is carried below 41 cm⁻¹ and nine tenths below 108, and the lowest three branches carry 68%. With tunnelling, the conductivity within such a grain is 1.10 W/(m K) along a, 1.10 along b and 0.94 along c. Tunnelling isn't calculated again for the mean values without four-phonon scattering and with one isotope of each element, but is held at 0.19 W/(m K).", "By the fitted force constants, the lowest optical mode at Γ is 47 cm⁻¹, moving the atoms mostly along c, with 78% of its kinetic energy on Ag and 13% on K; and the lowest mode of the waves that double the cell, at q = (1/2, 1/2, 0), is 29 cm⁻¹, moving the atoms mostly along c, with 58% of its kinetic energy on Ag, 29% on K and 14% on O. Under 40 cm⁻¹ the fit can be off by tens of cm⁻¹, and can hide a weak instability. A mode can be low because its atoms are heavy, so these shares needn't show which atom is held most loosely.", "At 600 K its phonons are strongly damped. Heat then also shifts their frequencies, which is left out, and can change the value by a third or more.", "A separate calculation of its harmonic spectrum, by frozen waves, found no imaginary mode at its own wavevectors."]}, "run_times": {"this_property": ["Drawing of randomly displaced supercells: 1 s on 4 vCPUs (AMD EPYC).", "r²SCAN single point, 70 runs: from 8 s (48 atoms, 6 k-points) to 42 s (60 atoms, 2×2×2 k-mesh) on 16 vCPUs, summing to 19 min.", "r²SCAN single point, 10 runs (36 atoms): from 19 s (6 k-points) to 26 s (2×2×2 k-mesh) on 4 vCPUs (AMD EPYC), summing to 3.8 min.", "r²SCAN DFPT permittivity and Born charges with their ground state (12 atoms, 81 k-points, further k-points of its own for the field's response): 11 s on 16 vCPUs (AMD EPYC).", "phono3py and FourPhonon, phonon Boltzmann transport with three-phonon scattering and randomly sampled four-phonon processes, after a fit of force constants to given forces (12 atoms, 550 three-phonon q-points): 1.7 min on 16 vCPUs (AMD EPYC).", "Together these used 5.8 vCPU-hours."]}}